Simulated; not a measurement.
{"formula": "Nb2RhIrSn2", "space_group": "Pm", "property": "refractive index and optical absorption", "method": {"name": "r²SCAN by independent particles, moved to HSE06's gap, without excitons, local fields, phonons or spin–orbit coupling", "program": "dft", "known_error": "In our tests on 54 crystals with direct gaps over 1.2 eV, it missed the refractive index measured below the gap by 3% on average, while Abbe numbers were about a quarter too high, and absorption near the edge was often only half the measured."}, "notes": ["If p, d or f levels of Ir form a band edge, spin–orbit coupling mixes them, which can brighten a weak or forbidden transition, though not one that parity forbids.", "The onsets share the error of HSE06's gap. In our tests on 13 compounds of Ru, Rh or Os without moments, to which it gave under 2.3 eV, HSE06's gap was always wider than the measured one, by 0.35 eV on average.", "The remaining notes are on the crystal's structure and ground state.", "In an intermetallic compound, boride, carbide or silicide of a transition metal, the gap in r²SCAN can be too wide as well as too narrow."], "caution": "Some of these results are doubtful; see the notes after them.", "structure": {"cell": {"a": 7.575, "b": 4.373, "c": 14.502, "beta": 100.02}, "sites": [["Nb", "1a", 0, 0, 0], ["Nb", "1a", 0.2492, 0, 0.7493], ["Nb", "1a", 0.4988, 0, 0.4987], ["Nb", "1a", 0.7495, 0, 0.2492], ["Nb", "1b", 0.0013, 0.5, 0.4998], ["Nb", "1b", 0.2508, 0.5, 0.2499], ["Nb", "1b", 0.5007, 0.5, 1], ["Nb", "1b", 0.7512, 0.5, 0.7497], ["Rh", "1a", 0.0626, 0, 0.1874], ["Rh", "1a", 0.5628, 0, 0.6868], ["Rh", "1a", 0.8125, 0, 0.4366], ["Rh", "1b", 0.563, 0.5, 0.1875], ["Ir", "1a", 0.3129, 0, 0.9373], ["Ir", "1b", 0.0624, 0.5, 0.6868], ["Ir", "1b", 0.3125, 0.5, 0.4366], ["Ir", "1b", 0.8128, 0.5, 0.9374], ["Sn", "1a", 0.1216, 0, 0.3734], ["Sn", "1a", 0.3755, 0, 0.1262], ["Sn", "1a", 0.6245, 0, 0.8731], ["Sn", "1a", 0.8715, 0, 0.623], ["Sn", "1b", 0.1256, 0.5, 0.8748], ["Sn", "1b", 0.3786, 0.5, 0.6254], ["Sn", "1b", 0.6281, 0.5, 0.3743], ["Sn", "1b", 0.8759, 0.5, 0.1263]], "relaxed_in": "r²SCAN", "starting_structure": "a calculated one from the Open Quantum Materials Database"}, "values": {"refractive_index_at_long_wavelengths": 4.32, "electronic_permittivity": 18.7, "refractive_index_at_589_nm": 6.07, "refractive_index_at_589_nm_by_polarisation": {"at 20° from c": 6.06, "along b": 6.07, "at 30° from a": 6.08}, "birefringence_at_long_wavelengths": 0.001, "birefringence_at_589_nm": 0.016, "abbe_number": null, "onset_of_direct_absorption_at_1_per_μm_eV": 1.66, "onset_above_band_gap_eV": 0.42, "onset_of_direct_absorption_at_10_per_μm_eV": 1.99, "direct_absorption_at_589_nm_per_μm": 14, "efficiency_of_an_ideal_solar_cell_0.5_μm_thick_by_direct_absorption_percent": 20.8}, "ground_state": {"method": "r²SCAN", "program": "dft", "energy_above_hull_meV_per_atom": 0, "magnetic_order": "none"}, "notes_on_the_results": {"notes": ["Every transition is moved up by 0.40 eV, which makes the least direct gap 1.27 eV, as in HSE06. The band gap in HSE06 is 1.24 eV, and without phonons nothing is absorbed between the two.", "The transition across r²SCAN's least direct gap, at Γ, is forbidden or nearly so: its Kane energy 2|p|²/m is under 0.01 eV. The first transition at that point whose mean Kane energy is 1 eV or more lies 0.39 eV higher.", "Direct absorption that is under 1 per μm, but can still matter in a thick piece, begins at the least direct gap of 1.27 eV.", "The polarisations' onsets lie close together: their spread, from where one reaches 1 per μm to where all do, is 0.01 eV.", "Up to 8 eV, the mean ε₂, smoothed by 0.1 eV, has peaks of 42 at 2.5 eV and 21 at 4.8 eV.", "Light of 589 nm lies above the direct gap, so the index there is the real part of a complex one, which we haven't tested and which can change fast with the wavelength. The mean index rises by 0.0896 from 656 to 486 nm, for an Abbe number of 56.7, which doesn't count, since the crystal absorbs at or near those wavelengths.", "Sunlight (AM1.5G) offers 38.2 mA/cm² above the band gap of 1.24 eV, of which a film 500 nm thick on a mirror, with no reflection at its front, absorbs 24.3. With only the radiative loss of a perfect absorber with that gap, a film's efficiency would be 20.8%."]}, "run_times": {"this_property": ["HSE06 single point with band energies (24 atoms, 36 k-points, bands at 5 k-points): 1.8 min on 32 vCPUs (AMD EPYC).", "r²SCAN single point with independent-particle optics (24 atoms, 64 k-points, 348 bands, k·p interpolation between the k-points): 2.8 min on 16 vCPUs (AMD EPYC).", "r²SCAN single point with independent-particle optics (24 atoms, 64 k-points, 1 k-point for the optics, 114 empty bands): 63 s on 16 vCPUs (AMD EPYC).", "Together these used 2.0 vCPU-hours."]}}